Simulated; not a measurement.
{"formula": "Pd8SbAs2", "space_group": "C2/m", "property": "relaxed structure and formation energy", "method": {"name": "r²SCAN", "program": "dft", "known_error": "On compounds other than oxides and halides in our tests, it missed measured formation enthalpies by 0.06 eV per atom and volumes by 1.6% on average. Its competing phases and elements may have used any of our builds. Put on one zero, their energies agreed within 0.13 meV per atom in nine of ten, but about one magnetic run in fifty ended in another state."}, "notes": ["A learned potential took the relaxation's first steps, and DFT finished it. No distortion of lower symmetry was looked for, except any that an order of spins or orbitals brings, so the crystal may be unstable against one.", "The values with spin–orbit coupling rest on a further run, with no atom moved. All the others leave it out.", "The hull is built from a list of measured and predicted phases of these elements, in the same method. Most of those were relaxed by a learned potential and then loosely by DFT, which in a few left the potential's cell as it was.", "In our tests the cohesive energies of 22 transition metals missed by 0.4 eV per atom on average, and a compound carries its elements' errors in proportion.", "The states at the Fermi level are averaged over about 0.1 eV.", "A label such as Pd1 counts that element's sites, in the structure's order.", "The formation energy is relative to fcc Pd (ferromagnetic in r²SCAN, unlike the real metal; the moments lower that metal by about 10 meV per Pd atom), rhombohedral Sb and black As (not its usual form).", "Our list of phases has no other structure of this formula, so none was compared."], "values": {"formation_energy_eV_per_atom": -0.392, "energy_above_hull_meV_per_atom": 11, "cohesive_energy_eV_per_atom": 4.13, "band_gap_eV": 0.0, "states_at_fermi_level_per_eV_per_atom": 0.33, "unenhanced_sommerfeld_coefficient_mJ_per_K2_per_mol_of_atoms": 0.78, "density_g_per_cm3": 10.68, "volume_Å3_per_atom": 15.88, "magnetic_order": "none", "formation_energy_with_spin_orbit_eV_per_atom": -0.387, "band_gap_with_spin_orbit_eV": 0.0, "states_at_fermi_level_with_spin_orbit_per_eV_per_atom": 0.33, "dimensions_of_bonding": 3, "is_polar": false, "nearest_neighbours_Å": {"Pd–As": 2.43, "Pd–Sb": 2.68}, "neighbours": {"Pd1": "2 As at 2.53 Å, 1 Sb at 2.74 Å and 9 Pd at 2.76 to 3.12 Å", "Pd2": "3 As (1 at 2.43 and 2 at 2.71 Å), 1 Sb at 2.70 Å and 8 Pd at 2.83 to 2.99 Å", "Pd3": "3 As (1 at 2.46 and 2 at 2.73 Å), 10 Pd at 2.90 to 3.25 Å and 2 Sb at 3.36 Å", "Pd4": "1 As at 2.47 Å, 2 Sb at 2.68 Å and 8 Pd at 2.76 to 3.13 Å", "Sb": "12 Pd (8 at 2.68 to 2.74 and 4 at 3.36 Å)", "As": "9 Pd at 2.43 to 2.73 Å"}, "lowest_mixture_of_other_formulas": [{"formula": "Pd16SbAs5", "space_group": "P-1", "share_of_atoms": 0.8, "formation_energy_eV_per_atom": -0.391}, {"formula": "Pd8Sb3", "space_group": "R-3c", "share_of_atoms": 0.2, "formation_energy_eV_per_atom": -0.45, "structure_is_from": "the Materials Project"}], "energy_above_that_mixture_meV_per_atom": 11}, "structure": {"cell": {"a": 14.671, "b": 4.069, "c": 6.34, "beta": 112.63}, "sites": [["Pd", "4i", 0.0928, 0, 0.466], ["Pd", "4i", 0.1758, 0, 0.9544], ["Pd", "4i", 0.3118, 0, 0.7038], ["Pd", "4i", 0.4662, 0, 0.2345], ["Sb", "2a", 0, 0, 0], ["As", "4i", 0.3158, 0, 0.3196]], "relaxed_in": "r²SCAN", "before_relaxation": {"source": "a calculated one from the Alexandria database", "space_group": "C2/m", "cell": {"a": 14.736, "b": 4.112, "c": 6.386, "beta": 112.35}, "sites": [["Pd", "4i", 0.0935, 0, 0.4668], ["Pd", "4i", 0.1755, 0, 0.9539], ["Pd", "4i", 0.3125, 0, 0.7073], ["Pd", "4i", 0.4668, 0, 0.2359], ["Sb", "2a", 0, 0, 0], ["As", "4i", 0.3149, 0, 0.3203]]}}, "notes_on_the_results": {"notes": ["Through its 2 As, Pd1 shares edges with 2 Pd, and corners with 12 Pd (Pd–As–Pd 71 to 147°). Through their 3 As, Pd2 and Pd3 each share edges with 4 Pd, and corners with 16 Pd (Pd–As–Pd 66 to 147°). Through its 1 As, Pd4 shares corners with 8 Pd (Pd–As–Pd 66 to 130°). That count leaves out Sb.", "The relaxed crystal is itself among the listed phases, one from Alexandria.", "No lower state came from starting with parallel spins."]}, "run_times": {"relaxation_and_ground_state": ["The learned potential PET-MAD, first guess at the structure, which DFT may not use (11 atoms): 9 s on 4 vCPUs (AMD EPYC).", "r²SCAN single point, 2 runs (11 atoms): 16 s (60 k-points, spin-polarised) and 16 s (192 k-points, light settings) on 4 vCPUs (AMD EPYC).", "r²SCAN single point, 3 runs (11 atoms): from 9 s (192 k-points, spin-polarised, light settings) to 14 s (512 k-points) on 16 vCPUs (AMD EPYC), summing to 33 s.", "r²SCAN relaxation, 2 runs (11 atoms, 5 steps): 13 s (243 k-points) and 23 s (512 k-points) on 16 vCPUs (AMD EPYC).", "r²SCAN single point with band energies (11 atoms, 240 k-points, bands at 372 k-points): 14 s on 16 vCPUs (AMD EPYC).", "r²SCAN single point with density of states (11 atoms, 135 k-points, 1,080-point k-mesh for the density of states): 16 s on 16 vCPUs (AMD EPYC).", "r²SCAN+SOC single point with density of states (11 atoms, 135 k-points, 1,080-point k-mesh for the density of states): 64 s on 16 vCPUs (AMD EPYC).", "Together these used 46 vCPU-minutes."]}}